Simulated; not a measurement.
{"formula": "Sr2SnO4", "space_group": "Cmce", "property": "refractive index and optical absorption", "method": {"name": "r²SCAN by independent particles, moved to HSE06's gap, without excitons, local fields, phonons or spin–orbit coupling", "program": "dft", "known_error": "In our tests on 54 crystals with direct gaps over 1.2 eV, it missed the refractive index measured below the gap by 3% on average, while Abbe numbers were about a quarter too high, and absorption near the edge was often only half the measured."}, "notes": ["The remaining notes are on the crystal's structure and ground state.", "The gap in r²SCAN is typically 20 to 30% too narrow, by our tests."], "structure": {"cell": {"a": 5.718, "b": 12.535, "c": 5.807}, "sites": [["Sr", "8f", 0, 0.1469, 0.4873], ["Sn", "4a", 0, 0, 0], ["O", "8e", 0.25, 0.4833, 0.25], ["O", "8f", 0, 0.1628, 0.0468]], "relaxed_in": "r²SCAN", "starting_structure": "a calculated one from the Materials Project"}, "values": {"refractive_index_at_long_wavelengths": 1.86, "electronic_permittivity": 3.44, "refractive_index_at_589_nm": 1.89, "refractive_index_at_589_nm_by_polarisation": {"along a": 1.87, "along b": 1.9, "along c": 1.89}, "birefringence_at_long_wavelengths": 0.032, "birefringence_at_589_nm": 0.034, "abbe_number": 41, "onset_of_direct_absorption_at_1_per_μm_eV": 4.9, "onset_above_band_gap_eV": 0.29, "onset_of_direct_absorption_at_10_per_μm_eV": 5.63, "direct_absorption_at_589_nm_per_μm": 0, "efficiency_of_an_ideal_solar_cell_0.5_μm_thick_by_direct_absorption_percent": 0.0}, "measured": ["The measured optical gap is about 4.6 eV, at an unstated temperature, by optical absorption, taken here to be of the form with space group Cmce (quoted by Prijamboedi et al., 2015).", "A measured optical gap includes the effect of vibrations, which usually narrow it, by as much as 1 eV in the widest gaps. The exciton's binding lowers it too, and only some calculations include that. It can lie above a calculated one where the gap is indirect or forbidden, or where it is read from a Tauc plot, which depends on the kind of transition that is assumed."], "ground_state": {"method": "r²SCAN", "program": "dft", "energy_above_hull_meV_per_atom": 0, "magnetic_order": "none"}, "notes_on_the_results": {"notes": ["Every transition is moved up by 0.96 eV, which makes the least direct gap 4.72 eV, as in HSE06. The band gap in HSE06 is 4.61 eV, and without phonons nothing is absorbed between the two.", "The transition across r²SCAN's least direct gap, at Γ, is forbidden or nearly so: its Kane energy 2|p|²/m is under 0.01 eV. The first transition at that point whose mean Kane energy is 1 eV or more lies 0.12 eV higher.", "Some polarisation reaches 1 per μm at 4.85 eV, and at 5.04 eV all of them do, a spread of 0.18 eV. By axis, it is first reached at 4.85 eV along a, 5.04 eV along b and 4.93 eV along c.", "Up to 12 eV, the mean ε₂, smoothed, has peaks of 4.2 at 7.9 eV and 4.8 at 10.0 eV.", "The onsets share the error of HSE06's gap. In our tests on crystals other than halides to which it gave 4 to 6 eV, HSE06 missed 14 measured band gaps by 0.4 eV on average, nearly always too narrow, and 28 edges of absorption by as much, either way."]}, "run_times": {"this_property": ["HSE06 single point with band energies (14 atoms, 36 k-points, bands at 1 k-point): 21 s on 16 vCPUs (AMD EPYC).", "r²SCAN single point with independent-particle optics, 2 runs (14 atoms, 96 k-points): 11 s (1 k-point for the optics, 46 empty bands) and 3.7 min (65 empty bands) on 4 vCPUs (AMD EPYC).", "Together these used 21 vCPU-minutes."]}}